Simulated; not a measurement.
{"formula": "PF5", "space_group": "I4/m", "property": "band gap under pressure", "method": {"name": "r²SCAN+rVV10, from cells of slightly less and more volume with the shape and atoms relaxed, at 0 K", "program": "dft", "known_error": "In our tests of r²SCAN on nine mostly stiff crystals without moments, the gap's dE/d ln V was on average 1.0 eV from the measured one and its dE/dP 7 meV per GPa, though a soft crystal's error per GPa can be many times that."}, "notes": ["Its molecules, chains or layers are only weakly bound to one another, so the modulus, and any slope per GPa, is rough.", "The remaining notes are on the crystal's structure and ground state.", "The gap of a halide in r²SCAN+rVV10 is typically 25 to 35% too narrow, by our tests."], "caution": "Some of these results are doubtful; see the notes after them.", "values": {"gap_slope_with_pressure_meV_per_GPa": 39.7, "gap_slope_with_log_volume_eV": -0.65, "least_direct_gap_slope_with_log_volume_eV": -1.13, "hydrostatic_bulk_modulus_GPa": 16.5}, "structure": {"cell": {"a": 6.125, "c": 3.584}, "sites": [["P", "2a", 0, 0, 0], ["F", "2b", 0, 0, 0.5], ["F", "8h", 0.0617, 0.2473, 0]], "relaxed_in": "r²SCAN+rVV10", "starting_structure": "a guess, made by putting other elements into another crystal's structure, and relaxing or resizing it with learned potentials"}, "ground_state": {"method": "r²SCAN+rVV10", "program": "dft", "energy_above_hull_meV_per_atom": 131, "band_gap_eV": 7.37, "magnetic_order": "none"}, "notes_on_the_results": {"notes": ["With 2% less and more volume (steps of 0.02 in ln V), and the shape and atoms relaxed, the pressure changes by +0.37 and −0.29 GPa, which is a bulk modulus of 16.5 GPa. Each 1% of volume changes a by 0.49% and c by 0.03%.", "The r²SCAN+rVV10 gap changes by +14 meV when squeezed and by −12 meV when stretched, so dE/d ln V is −0.65 eV and dE/dP is 39.7 meV per GPa.", "The least direct gap changes by +24 meV when squeezed and by −21 meV when stretched, so its dE/d ln V is −1.13 eV and its dE/dP is 68.4 meV per GPa.", "A slope of under 1 eV in the volume is within the method's error, so even its sign is unsure.", "The remaining notes are on the crystal's structure and ground state.", "The crystal lies 131 meV per atom above another structure of this formula, one from the Materials Project in space group P6_3/mmc, made of separate PF₅ molecules."]}, "run_times": {"this_property": ["r²SCAN+rVV10 relaxation in a fixed cell, 5 runs (6 atoms, 648 k-points): from 4 s (1 step) to 7 s (2 steps) on 16 vCPUs (AMD EPYC), summing to 28 s.", "r²SCAN+rVV10 single point with band energies, 3 runs (6 atoms, 160 k-points, bands at 44 k-points): 5 to 6 s each on 4 vCPUs (Intel Xeon), summing to 16 s.", "Together these used 8.5 vCPU-minutes."]}}